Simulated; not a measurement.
{"formula": "Sc3(SeO3)4F", "space_group": "P6_3", "property": "band gap under pressure", "method": {"name": "r²SCAN, from cells of slightly less and more volume with the shape and atoms relaxed, at 0 K", "program": "dft", "known_error": "In our tests of r²SCAN on nine mostly stiff crystals without moments, the gap's dE/d ln V was on average 1.0 eV from the measured one and its dE/dP 7 meV per GPa, though a soft crystal's error per GPa can be many times that."}, "notes": ["The remaining notes are on the crystal's structure and ground state.", "The gap in r²SCAN is typically 20 to 30% too narrow, by our tests."], "caution": "Some of these results are doubtful; see the notes after them.", "values": {"gap_slope_with_pressure_meV_per_GPa": 18.6, "gap_slope_with_log_volume_eV": -1.05, "least_direct_gap_slope_with_log_volume_eV": null, "hydrostatic_bulk_modulus_GPa": 56.3}, "structure": {"cell": {"a": 9.66, "c": 6.783}, "sites": [["Sc", "6c", 0.0685, 0.5287, 0], ["Se", "2b", "1/3", "2/3", 0.599], ["Se", "6c", 0.1402, 0.3003, 0.2828], ["O", "6c", 0.0767, 0.719, 0.4577], ["O", "6c", 0.0984, 0.4551, 0.2926], ["O", "6c", 0.1107, 0.7553, 0.0685], ["O", "6c", 0.1544, 0.5378, 0.7103], ["F", "2b", "1/3", "2/3", 0.0327]], "relaxed_in": "r²SCAN", "starting_structure": "a guess, made by putting other elements into another crystal's structure, and relaxing or resizing it with learned potentials"}, "ground_state": {"method": "r²SCAN", "program": "dft", "energy_above_hull_meV_per_atom": 1, "band_gap_eV": 4.62, "magnetic_order": "none"}, "notes_on_the_results": {"notes": ["With 2% less and more volume (steps of 0.02 in ln V), and the shape and atoms relaxed, the pressure changes by +1.18 and −1.07 GPa, which is a bulk modulus of 56.3 GPa. Each 1% of volume changes a by 0.35% and c by 0.29%.", "The r²SCAN gap changes by +18 meV when squeezed and by −24 meV when stretched, so dE/d ln V is −1.05 eV and dE/dP is 18.6 meV per GPa.", "The least direct gap changes by +7 meV when squeezed and by −20 meV when stretched. Those make no single slope. The squeezed side alone gives a dE/d ln V of −0.37 eV and the stretched side −0.99, and neither counts as a result."]}, "run_times": {"this_property": ["r²SCAN relaxation in a fixed cell, 5 runs (40 atoms, 96 k-points): from 39 s (1 step) to 73 s (6 steps) on 16 vCPUs, summing to 4.3 min.", "r²SCAN single point with band energies, 3 runs (40 atoms, 36 k-points, bands at 32 k-points): 29 to 52 s each on 16 vCPUs (Intel Xeon), summing to 2.1 min.", "Together these used 1.7 vCPU-hours."]}}